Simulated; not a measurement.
{"formula": "K2NaO(NO2)", "space_group": "I4cm", "property": "orbital make-up of the electronic states", "method": {"name": "r²SCAN, with Löwdin's projections of the states", "program": "our DFT code", "known_error": "In our tests on 61 crystals, our DFT code and VASP agreed within 0.05 eV on a centre and 1 point on a share nine times in ten, but another choice of orbitals often changes a share by 10 to 60% of itself, and typically moves a centre by 0.1 eV, or by 0.3 for an early metal's d and 0.7 for a metal's p."}, "notes": ["Our DFT code projects the states on free atoms' orbitals, made orthogonal by Löwdin's method, and our own script averages over energy, so counts and shares are approximate.", "A shell's centre is the mean energy of the middle 80% of its filled states, over all its element's atoms, and its marks are the means around their 10% and 90% points. Its count includes its share of the bonds, so a formally empty shell has one too.", "What a shell has below the lowest energy that is counted, as in the 2s bands of N, O and F, is left out, so its count can be short.", "Energies are from the valence-band top, and states are counted down to −12 eV, or −17 for K 3p. A shell may have gaps between its marks, so its centre is a mean and needn't be a level. Weight in a distant band can pull a mark far out, and the centre too.", "The shares of the highest filled and the lowest empty state are means over any states that are degenerate with them. Those within 0.3 eV can differ, since a flatter band nearby can outweigh that state.", "The rest of the states lies in shells that aren't named, such as most elements' outer s, or in no orbital, as between the atoms. Most metals' empty p shells aren't projected on, so their neighbours' counts and shares take in part of that weight."], "values": {"filled_shells": {"K 3p": {"electrons_per_atom": 6.0, "centre_eV": -13.41, "lower_mark_eV": -13.8, "upper_mark_eV": -12.9}, "N 2p": {"electrons_per_atom": 2.5, "centre_eV": -8.12, "lower_mark_eV": -9.1, "upper_mark_eV": -2.6}, "O 2p": {"electrons_per_atom": 4.6, "centre_eV": -3.4, "lower_mark_eV": -9.0, "upper_mark_eV": -0.2}}, "shares_within_0.3_eV_of_the_valence_band_top_percent": {"O 2p": 93, "N 2p": 1, "the rest": 7}, "shares_within_0.3_eV_of_the_conduction_band_bottom_percent": {"O 2p": 48, "N 2p": 48, "the rest": 4}, "shares_of_the_highest_filled_state_percent": {"O 2p": 93, "N 2p": 1, "the rest": 6}, "shares_of_the_lowest_empty_state_percent": {"N 2p": 48, "O 2p": 47, "the rest": 5}}, "structure": {"cell": {"a": 7.344, "c": 9.006}, "sites": [["K", "8c", 0.1991, 0.6991, 0], ["Na", "4a", 0, 0, 0.2388], ["N", "4b", 0.5, 0, 0.2792], ["O", "4a", 0, 0, 0.4875], ["O", "8c", 0.1027, 0.6027, 0.704]], "relaxed_in": "r²SCAN", "starting_structure": "a calculated one, made by putting other elements into a structure from the Materials Project or the Crystallography Open Database and relaxing it with the learned potential PET-OMat"}, "ground_state": {"method": "r²SCAN", "program": "our DFT code", "energy_above_hull_meV_per_atom": 55, "magnetic_order": "none"}, "notes_on_the_results": {"notes": ["The highest energy at which K 3p holds most of the states is −12.76 eV, with no empty range between that and the next filled states.", "The remaining notes are on the crystal's structure and ground state.", "At its size, the gap in r²SCAN is typically 20 to 40% too narrow, by our tests, and can be under half the real one."]}, "run_times": {"this_property": ["Our DFT code, r²SCAN single point with density of states (14 atoms, 6×6×6 k-mesh, 11×11×11 k-mesh for the density of states): 15 s on 16 vCPUs (AMD EPYC)."]}}